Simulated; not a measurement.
{"formula": "TbNi(SO4)(OH)3", "space_group": "P2_12_12_1", "property": "band gap", "method": {"name": "HSE06, without phonons or spin–orbit coupling", "program": "our DFT code", "known_error": "In our tests on 44 magnetic insulators of 3d metals, HSE06 missed the measured gap, mostly an edge of absorption, by 0.7 eV on average, and was usually too wide."}, "notes": ["The least direct gap is taken within one spin.", "HSE06's band edges were sought on its k-mesh, at points where the ground state's bands lie at or near their edges, and where its own levels pointed to a narrower gap. So a place that symmetry doesn't fix is usually taken from those bands, and is only rough.", "Real 4f levels can lie within the gap, and absorb light below it.", "Excitations within a partly filled d shell can absorb light far below this gap.", "Coordinates of k are in the reciprocal axes of the conventional cell.", "The remaining notes are on the crystal's structure and ground state.", "A real form can lie above another if it is made at high pressure or temperature. DFT can also misrank two forms, as r²SCAN puts rutile above anatase, and hcp Co above bcc.", "Tb is calculated as trivalent, with its 4f electrons held in the core, so their moment and levels are left out. Its PAW file is pslibrary's, regenerated with an added f projector that was set by agreement with VASP.", "r²SCAN+U can choose the wrong magnetic order, or give one to a crystal that really has none."], "caution": "The crystal's structure or ground state is in some doubt; see the notes after the results.", "values": {"band_gap_eV": 5.4, "gap_type": "between opposite spins", "valence_top_at": "zone-boundary point k = (0, 0.5, 0.5)", "conduction_bottom_at": "near k = (0.35, 0, 0)", "least_direct_gap_eV": 5.89, "least_direct_gap_at": "Γ", "sizes_of_the_largest_moments_within_atomic_spheres_μB": {"Ni": 1.72}}, "structure": {"cell": {"a": 6.19, "b": 6.52, "c": 13.316}, "sites": [["Tb", "4a", 0.2249, 0.1868, 0.4231], ["Ni", "4a", 0.0352, 0.2573, 0.9951], ["H", "4a", 0.0507, 0.0393, 0.6192], ["H", "4a", 0.0869, 0.9612, 0.1013], ["H", "4a", 0.1989, 0.7511, 0.3481], ["S", "4a", 0.2201, 0.525, 0.6823], ["O", "4a", -0.002, 0.9389, 0.8059], ["O", "4a", 0.0068, 0.562, 0.9474], ["O", "4a", 0.0244, 0.9541, 0.035], ["O", "4a", 0.1327, 0.6353, 0.1449], ["O", "4a", 0.1984, 0.3971, 0.2785], ["O", "4a", 0.2067, 0.8271, 0.4099], ["O", "4a", 0.2166, 0.6986, 0.6077]], "relaxed_in": "r²SCAN+U (U = 2.4 eV on Ni)", "starting_structure": "a measured one from the Crystallography Open Database"}, "ground_state": {"method": "r²SCAN+U", "program": "our DFT code", "energy_above_hull_meV_per_atom": 8, "band_gap_eV": 4.1, "magnetic_order_without_4f_moments": "ferromagnetic", "kind_of_order_is_decided_in_this_method": false}, "notes_on_the_results": {"notes": ["The valence top is in the majority spin, and the conduction bottom in the other.", "The remaining notes are on the crystal's structure and ground state.", "The crystal lies 8 meV per atom above another structure of this formula, a measured one (COD 1508439) in space group Pnma.", "Tb's filled 4f level can really lie above the anions' bands, and narrow the gap greatly. Tb₂O₃'s measured optical gap is 3.8 eV (quoted by Gillen et al., arXiv:1208.0503), while in our test HSE06 gave 5.1 with Tb's 4f shell frozen.", "The magnetic order is undecided, since the lowest states are too close to rank with confidence."]}, "run_times": {"this_property": ["Our DFT code, HSE06 single point with band energies (52 atoms, 12 k-points, bands at 9 k-points, spin-polarised): 31 min on 16 vCPUs (Intel Xeon)."]}}